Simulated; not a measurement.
{"title": "A matched pair for the selective deposition of Ru: RuO₄, with thiophene as the inhibitor, on TiN(100) and on SiO₂", "precursor": "RuO₄ [ruthenium tetroxide]", "inhibitor": "thiophene", "co-reactant": "H₂ [hydrogen]", "series": ["Selective deposition: each precursor, after thiophene, on two surfaces. The first is bare TiN(100), and the second is amorphous SiO₂ with 4.1 OH per nm²", "Selective deposition: RuO₄ [ruthenium tetroxide], after each inhibitor, on two surfaces. The first is bare TiN(100), and the second is amorphous SiO₂ with 4.1 OH per nm²"], "method": "Plane-wave PAW DFT, on periodic slabs. Learned potentials quenched any glass and proposed the poses and paths, and r²SCAN+rVV10 refined the lowest, so it gives the structures, bond lengths and charges. The other functionals' energies are single points on those structures, with hybrids only where the slab has a gap. A lower pose or path may exist, and only a few sorts of first reaction were searched. On a layer those were up to three sorts at what is left of the surface, and one attack on the inhibitor.", "known_errors": "Such calculations failed our test of whether they predict a measured selectivity. A kinetic rule, which we fixed beforehand, turned their energies into a call of growth on one surface, on the other, or with no selectivity. It was right for 22 of 50 published cases (44%), where always saying “no selectivity” is right for 25. Of the 25 selective cases it got 6 and had 3 backwards, and it called 9 of the other 25 selective. Where all the functionals agreed it was right for 19 of 38. On 24 further cases it got 11, as does that same guess. This tests the slabs, the energies and that rule together, and says nothing of any one energy's accuracy. The simpler comparisons of rates that are given here weren't tested themselves, and neither they nor the methods' agreement should be read as a forecast of whether or where a film grows. Each surface is one small, ideal patch, which is taken to stay as it is. A rate is that of the most reactive site that was found, however scarce, so a face with few such sites can seem as reactive as one with many. Steps, grain boundaries, dirt, later reactions, the precursor's decomposition in the gas and the growth of nuclei are left out, so a ratio of first steps' rates isn't a film's selectivity. This method's transition states missed our check against measurements: r²SCAN+rVV10 put 18 of 19, mostly of small molecules on silicon and metals, lower against the gas than experiments do, and was off by 0.38 eV on average (76% of their mean size, or 3.7 decades in a rate at 250 °C), and rev-vdW-DF2 by 0.30 eV (59%). A second check judged r²SCAN+rVV10's mean errors by pass marks that we fixed beforehand. Its measurements are mostly of small molecules, and its desorptions mostly of weakly bound ones, near 200 K. The 55 free-energy barriers to desorption from metals were 22% off, mostly too high, which passes, but is no better than guessing one value for all (rev-vdW-DF2 was 30% off, mostly too low, and misses). Without Au and Ag r²SCAN+rVV10's error is 32%, which would miss. The 31 on bare oxides and graphite were 18% off, which passes (rev-vdW-DF2 was 29% off, and misses). The 20 prefactors of desorption were 1.5 decades off, mostly too high, which only just passes, but is no better than guessing one value for all. The 16 free-energy barriers to a first reaction on metals were 26% off, mostly too low, which misses (rev-vdW-DF2 was 26% off, mostly too low, and misses). The 14 free-energy barriers to a layer's decomposition on metals were 51% off, mostly too high, which misses, and is no better than guessing one value for all (rev-vdW-DF2 was 50% off, and misses). The worst was four times too high, in a perfect layer that left its fragments no free site, and 3 more layers gave no value. The 10 chances that a precursor reacts at a collision were 4.2 decades off, too high in 8, which misses, and is no better than guessing one value for all (rev-vdW-DF2 was 4.0 decades off, too high in 8, and misses). About half of those references are our estimates from the dose that saturates a face, whereas the calculation is for its best site. The 12 chances that H₂ or CH₄ reacts at a collision with a metal were 1.6 decades off, too high in 12, which passes (rev-vdW-DF2 was 1.0 decades off, too high in 10, and passes). The 43 full layers' densities were 27% off, which misses. On metals the outcome was right for 42 of 43 molecules that react on heating, and 18 of 27 that leave whole, which misses. Another 5 of its slowest cases hadn't ended. No rate was checked for a precursor of Mo, Ru or Hf, on a native oxide, or for any precursor on a layer. The SiO₂ slab isn't in its lowest form. The values here count from the slab as it was prepared, unless they say otherwise.", "definitions": "Energies are electronic ones, in eV, with no zero-point term. A binding energy, a top and a reaction energy count from the surface and the molecule apart, and are negative where they lie lower. A reaction's top is its highest saddle, or what stands in for one, and its products may lie higher still. Its barrier is that top above the whole molecule's bound state, as it's given. No barrier was searched between that state and the gas or a path's start, so the desorption barrier is taken as the binding's size. A reaction's values are those of the site where its path was followed, and its product may lie lower at another. A table of the fastest reaction's rates takes each method's own fastest at each temperature. But on a layer each reaction's way in from the gas was followed too, and gives the top where it's the harder step. A layer's loss counts from the intact layer, with any co-reactant apart. It's that of one of the better-held molecules, so a weaker one may go sooner, and the last ones later. A method that has no value for it is given r²SCAN+rVV10's in the fates. Those and the uptakes are a freshly dosed layer's, before any co-reactant. A star marks what is bound to the surface, and ·H a molecule or ligand that has taken up a hydrogen.", "rates": {"about": "Rates are by transition-state theory, from each named method's energies on r²SCAN+rVV10's structures, with a value for each temperature. The spread is the range of the methods' logarithms. rev-vdW-DF2 and optB88-vdW are close kin, so their agreement shows little. Gases are ideal, with their translation, rigid rotation, symmetry number and spin. Calculated vibrations are r²SCAN+rVV10's harmonic ones, of the whole molecule and of the surface's light atoms that it engages. A small imaginary one counts as real, and any under 50 cm⁻¹ is raised to that. Vibrations from the clean face are r²SCAN+rVV10's harmonic ones for the same sort of state without the inhibitor, so they leave out any entropy that crowding takes. Estimated vibrations come from a rule of ours, which turns a gas's rigid motions into soft vibrations and is fitted to calculated ones, so their prefactors are only typical ones. On 919 calculated states, most of them outside that fit, it misses the free energy's thermal part by 12% on average (about 13-fold in a rate at 280 °C), and by far more with bulky ligands, so it's shifted to match a like calculated state where there is one. Every site is taken to cover 0.2 nm², to match the calculated one, to ignore its neighbours and to trap each molecule that strikes it while it's empty. Desorption follows from that by detailed balance. “At once” marks a constant over kT/h, about 10¹³ s⁻¹, where this theory fails and no spread is given. A reaction's rate is how fast an unreacted site is converted for good, if that were its only reaction. A product can fall back until its by-product leaves, or until a further step uses it up, which is assumed to take a second. Only the time that a site spends unreacted is counted, so a rate can exceed that step's. A reaction with no barrier, whose product lies below the bound molecule, is taken straight from the gas, with no wait as that molecule, so its rate is an upper limit. A layer's group that leaves as a molecule counts as lost only once it's in the gas. An H atom that splits off an arriving molecule on a metal is assumed not to return. The rate includes the wait for a molecule, so it can't exceed the collisions, and methods that all reach that limit may still differ on the barrier. Tunnelling, other conformers and a weakly bound molecule's free gliding are left out, so the spread isn't the whole error. These are single steps on an ideal face, and not rates of growth.", "celsius": [150, 250, 350], "pressures_Pa": {"precursor": 10, "inhibitor": 100, "co-reactant": 100}}, "surfaces": {"TiN(100)": {"is": "bare TiN(100)", "work_function_eV": {"r²SCAN+rVV10": 2.79}}, "SiO₂": {"is": "amorphous SiO₂ with 4.1 OH per nm²", "note": "This is one patch of 1.5 nm² of one glass, whose sites differ from each other and from other patches'. It has strained small rings, and hollows about 5 Å deep.", "slab's_band_edges_from_the_vacuum_eV": {"r²SCAN+rVV10": {"highest_filled": -8.15, "lowest_empty": -1.93}, "HSE06-D3(BJ)": {"highest_filled": -9.09, "lowest_empty": -1.75}}}}, "precursor_on_the_clean_surfaces": {"TiN(100)": {"cell": "1.16 nm², 104 atoms before the gas, 3×3 k-points and 540 eV", "doubts": ["Some of these results are doubtful; see the notes after them."], "whole_molecule": {"shortest_distances_Å": {"its O to the face's Ti": 1.73, "its Ru to the face's N": 1.98}, "its_most_stretched_bond": "Ru–O, by 22%", "bader_charge_of_the_bound_molecule_e": -2.63, "binding_energy_eV": {"r²SCAN+rVV10": -8.75, "rev-vdW-DF2": -7.29, "optB88-vdW": -7.72, "spread": "1.46 eV (17%)"}, "vibrations": "calculated", "desorption": {"log10_prefactor_per_second_at_250_C": 17.5, "log10_rate_constant_per_second": {"r²SCAN+rVV10": [-85.8, -66.1, -52.7], "rev-vdW-DF2": [-68.4, -51.9, -40.8], "optB88-vdW": [-73.5, -56.1, -44.3], "spread": [17.4, 14.2, 11.9]}}}, "fastest_reaction_by_r²SCAN+rVV10_at_250_C": {"equation": "RuO₄ → RuO₂* + O* + O*, in which further bonds part too", "doubts": ["Some of these results are doubtful; see the notes after them."], "sort": "scission of its Ru–O bond", "lengths_at_its_top_Å": {"Ru–O, parting": 2.93}, "bader_charge_of_the_gas's_atoms_at_its_end_e": -3.13, "barrier_eV": {"r²SCAN+rVV10": 1.77, "rev-vdW-DF2": 1.67, "optB88-vdW": 1.65, "spread": "0.12 eV (7%)"}, "top_eV": {"r²SCAN+rVV10": -6.99, "rev-vdW-DF2": -5.62, "optB88-vdW": -6.07, "spread": "1.37 eV (20%)"}, "reaction_energy_eV": {"r²SCAN+rVV10": -7.85, "rev-vdW-DF2": -6.43, "optB88-vdW": -6.95, "spread": "1.42 eV (18%)"}, "vibrations": "calculated", "log10_prefactor_per_second_at_250_C": 12.9, "notes_on_the_results": {"doubts": ["By r²SCAN+rVV10 at 250 °C its product mostly falls back, so its rate rests on the assumed further step, and would be higher if that is quicker.", "One of its bonds parts where no saddle was located, so its saddle is that of another stage.", "Bonds other than its own changed too, and the energies include that."]}}, "log10_rate_of_the_fastest_reaction_per_site_per_second": {"r²SCAN+rVV10": [-10.1, -8.1, -6.7], "rev-vdW-DF2": [-9.6, -7.7, -6.3], "optB88-vdW": [-8.6, -6.8, -5.6], "spread": [1.5, 1.3, 1.1]}, "notes_on_the_results": {"doubts": ["The bound molecule has a bond far longer than in the gas (Ru–O, by 22%), so it's only loosely called whole."]}}, "SiO₂": {"cell": "1.45 nm², 101 atoms before the gas, 1×1 k-points and 540 eV", "whole_molecule": {"shortest_distances_Å": {"its Ru to the face's O": 3.24}, "bader_charge_of_the_bound_molecule_e": -0.02, "binding_energy_eV": {"r²SCAN+rVV10": -0.64, "rev-vdW-DF2": -0.49, "optB88-vdW": -0.7, "HSE06-D3(BJ)": -0.7, "ωB97M-V": -0.62, "spread": "0.21 eV (33%)"}, "vibrations": "calculated", "desorption": {"log10_prefactor_per_second_at_250_C": 15.2, "log10_rate_constant_per_second": {"r²SCAN+rVV10": [8.9, 10.1, 10.9], "rev-vdW-DF2": [10.6, 11.5, 12.1], "optB88-vdW": [8.2, 9.5, 10.4], "HSE06-D3(BJ)": [8.2, 9.6, 10.5], "ωB97M-V": [9.1, 10.3, 11.1], "spread": [2.4, 2.0, 1.7]}}}, "fastest_reaction_by_r²SCAN+rVV10_at_250_C": {"equation": "O–H* + RuO₄ → O–RuO₃(OH)*", "doubts": ["Some of these results are doubtful; see the notes after them."], "sort": "addition of the face's O–H to its oxo ligand", "lengths_at_its_top_Å": {"O–H, parting": 1.39, "H–O, forming": 1.07, "Ru–O, forming": 2.22}, "bader_charge_of_the_gas's_atoms_at_its_end_e": -0.1, "barrier_eV": {"r²SCAN+rVV10": 1.28, "rev-vdW-DF2": 1.2, "optB88-vdW": 1.24, "HSE06-D3(BJ)": 1.5, "ωB97M-V": 1.59, "spread": "0.39 eV (30%)"}, "top_eV": {"r²SCAN+rVV10": 0.64, "rev-vdW-DF2": 0.71, "optB88-vdW": 0.53, "HSE06-D3(BJ)": 0.81, "ωB97M-V": 0.97, "spread": "0.44 eV (69%)"}, "reaction_energy_eV": {"r²SCAN+rVV10": 0.51, "rev-vdW-DF2": 0.62, "optB88-vdW": 0.41, "HSE06-D3(BJ)": 0.64, "ωB97M-V": 0.67, "spread": "0.26 eV (51%)"}, "vibrations": "calculated", "log10_prefactor_per_second_at_250_C": 11.0, "notes_on_the_results": {"doubts": ["By r²SCAN+rVV10 at 250 °C its product mostly falls back, so its rate rests on the assumed further step, and would be higher if that is quicker."]}}, "log10_rate_of_the_fastest_reaction_per_site_per_second": {"r²SCAN+rVV10": [-19.1, -17.8, -16.9], "rev-vdW-DF2": [-20.4, -18.8, -17.7], "optB88-vdW": [-17.9, -16.8, -16.0], "HSE06-D3(BJ)": [-20.7, -19.1, -17.9], "ωB97M-V": [-21.1, -19.4, -18.2], "spread": [3.2, 2.6, 2.2]}}}, "inhibitor_on_the_clean_surfaces": {"TiN(100)": {"cell": "1.16 nm², 104 atoms before the gas, 3×3 k-points and 510 eV", "whole_molecule": {"shortest_distances_Å": {"its C to the face's Ti": 2.27, "its S to the face's Ti": 2.57}, "its_most_stretched_bond": "C–S, by 8%", "bader_charge_of_the_bound_molecule_e": -1.03, "binding_energy_eV": {"r²SCAN+rVV10": -1.3, "rev-vdW-DF2": -0.91, "optB88-vdW": -1.06, "spread": "0.39 eV (30%)"}, "vibrations": "calculated", "desorption": {"log10_prefactor_per_second_at_250_C": 18.2, "log10_rate_constant_per_second": {"r²SCAN+rVV10": [3.3, 6.2, 8.1], "rev-vdW-DF2": [7.9, 9.9, 11.2], "optB88-vdW": [6.0, 8.4, 9.9], "spread": [4.6, 3.7, 3.1]}}}, "fastest_reaction_by_r²SCAN+rVV10_at_250_C": {"equation": "thiophene → C₄H₃S* + H*, by C–H scission, on the face's metal atoms", "doubts": ["Some of these results are doubtful; see the notes after them."], "sort": "scission of one of its C–H bonds on the face's metal atoms", "lengths_at_its_top_Å": {"C–H, parting": 1.69}, "bader_charge_of_the_gas's_atoms_at_its_end_e": -1.15, "barrier_eV": {"r²SCAN+rVV10": 1.83, "rev-vdW-DF2": 1.71, "optB88-vdW": 1.72, "spread": "0.12 eV (7%)"}, "top_eV": {"r²SCAN+rVV10": 0.54, "rev-vdW-DF2": 0.8, "optB88-vdW": 0.66, "spread": "0.26 eV (48%)"}, "reaction_energy_eV": {"r²SCAN+rVV10": -0.33, "rev-vdW-DF2": 0.04, "optB88-vdW": -0.17, "spread": "0.37 eV (112%)"}, "vibrations": "calculated", "log10_prefactor_per_second_at_250_C": 14.7, "notes_on_the_results": {"doubts": ["By r²SCAN+rVV10 at 250 °C its H could return within a second, so its rate holds only if that H is carried off."]}}, "log10_rate_of_the_fastest_reaction_per_site_per_second": {"r²SCAN+rVV10": [-3.8, -2.6, -1.9], "rev-vdW-DF2": [-6.4, -5.1, -4.0], "optB88-vdW": [-3.7, -3.7, -2.8], "spread": [2.7, 2.5, 2.1]}, "other_reactions": [{"equation": "thiophene → C₄H₄S*, with its ring open", "r²SCAN+rVV10": {"top_eV": -0.38, "reaction_energy_eV": -0.92}, "notes_on_the_results": {"doubts": ["At 250 °C its product mostly falls back."]}}, {"equation": "thiophene → C₄H₃S* + H*, by C–H scission, with the H going to the face's N", "r²SCAN+rVV10": {"top_eV": 0.39, "reaction_energy_eV": 0.07}, "notes_on_the_results": {"doubts": ["At 250 °C its product mostly falls back."]}}]}}, "inhibitor_layers": {"TiN(100)": {"form": "a layer of C₄H₃S from thiophene, held by C–Ti and S–Ti bonds (thiophene → C₄H₃S* + ½ H₂)", "doubts": ["Some of these results are doubtful; see the notes after them."], "molecules_in_the_cell": 7, "molecules_per_nm2": 3.9, "height_Å": 5.1, "bonds_to_the_face": {"S–Ti": {"for_each_molecule": 0.9, "mean_Å": 2.83}, "C–Ti": {"for_each_molecule": 1.0, "mean_Å": 2.15}}, "share_of_the_face_hidden_from_above": 0.89, "widest_opening_from_above_Å": 2.0, "widest_opening_with_one_missing_Å": 3.9, "energy_of_adding_the_first_eV": {"r²SCAN+rVV10": -0.48, "rev-vdW-DF2": -0.26, "optB88-vdW": -0.39, "spread": "0.22 eV (46%)"}, "loss_by_H₂": {"equation": "C₄H₃S* + H₂ → thiophene + H*", "top_eV": {"r²SCAN+rVV10": 0.41, "rev-vdW-DF2": 0.43, "optB88-vdW": 0.5, "spread": "0.09 eV (22%)"}, "reaction_energy_with_the_by_product_in_the_gas_eV": {"r²SCAN+rVV10": 0.75, "rev-vdW-DF2": 0.7, "optB88-vdW": 0.85, "spread": "0.15 eV (20%)"}, "vibrations": "calculated", "log10_rate_per_molecule_per_second": {"r²SCAN+rVV10": [-2.0, -1.0, -0.3], "rev-vdW-DF2": [-2.2, -1.2, -0.5], "optB88-vdW": [-3.1, -1.8, -1.0], "spread": [1.1, 0.8, 0.7]}}, "notes_on_the_results": {"doubts": ["By r²SCAN+rVV10 this form wouldn't be taken up in 100 s at 100 Pa and then stay for a second, between 100 and 300 °C, so the layer may not form.", "The program warned of the cell with 6 molecules (density in vacuum).", "The program warned of the cell with 7 molecules (density in vacuum).", "The program warned of the cell with 8 molecules (density in vacuum).", "The program warned of the layer with a hole (density in vacuum)."]}}, "SiO₂": {"no_layer": "No layer was built, since by r²SCAN+rVV10 the whole molecule leaves within a second even at 100 °C, and no reaction that was found would leave a lasting product within an hour at 1 kPa and up to 400 °C."}}, "precursor_on_a_full_layer": {"TiN(100)": {"note": "These take the layer as given, though r²SCAN+rVV10 doesn't show it to stay at 150 or 250 °C.", "cell": "1.78 nm², with 216 atoms in the slab and its layer, 2×2 k-points and a cutoff of 540 eV", "whole_molecule": {"shortest_distances_Å": {"its O to the face's Ti": 1.76}, "height_of_its_Ru_above_the_undisturbed_layer's_highest_heavy_atom_Å": -1.1, "bader_charge_of_the_bound_molecule_e": -1.57, "binding_energy_eV": {"r²SCAN+rVV10": -4.23, "rev-vdW-DF2": -3.28, "optB88-vdW": -3.61, "spread": "0.95 eV (22%)"}, "vibrations": "estimated", "desorption": {"log10_prefactor_per_second_at_250_C": 17.8, "log10_rate_constant_per_second": {"r²SCAN+rVV10": [-32.3, -22.7, -16.2], "rev-vdW-DF2": [-21.0, -13.5, -8.5], "optB88-vdW": [-24.9, -16.7, -11.2], "spread": [11.3, 9.2, 7.7]}}}, "reactions": "No further reaction was searched, since in the learned potential the precursor reacts freely with the face itself. The products of scission of its Ru–O bond didn't keep their bonds as DFT relaxed them."}}, "precursor_on_a_layer_with_one_molecule_missing": {"TiN(100)": {"note": "These take the layer as given, though r²SCAN+rVV10 doesn't show it to stay at 150 or 250 °C.", "cell": "1.78 nm², with 208 atoms in the slab and its layer, 2×2 k-points and a cutoff of 540 eV", "not_searched": ["No further reaction was searched, since in the learned potential the precursor reacts freely with the face itself."], "whole_molecule": {"shortest_distances_Å": {"its O to the face's Ti": 1.76}, "height_of_its_Ru_above_the_undisturbed_layer's_highest_heavy_atom_Å": -1.1, "bader_charge_of_the_bound_molecule_e": -1.53, "binding_energy_eV": {"r²SCAN+rVV10": -4.86, "rev-vdW-DF2": -3.99, "optB88-vdW": -4.39, "spread": "0.87 eV (18%)"}, "vibrations": "estimated", "desorption": {"log10_prefactor_per_second_at_250_C": 17.8, "log10_rate_constant_per_second": {"r²SCAN+rVV10": [-39.8, -28.8, -21.3], "rev-vdW-DF2": [-29.5, -20.4, -14.3], "optB88-vdW": [-34.2, -24.3, -17.5], "spread": [10.3, 8.4, 7.0]}}}, "fastest_reaction_by_r²SCAN+rVV10_at_250_C": {"equation": "RuO₄ → its products* (Ru–O parted)", "doubts": ["Some of these results are doubtful; see the notes after them."], "sort": "the reaction of a pose as DFT relaxed it", "reaction_energy_eV": {"r²SCAN+rVV10": -7.16, "rev-vdW-DF2": -5.91, "optB88-vdW": -6.31, "spread": "1.25 eV (17%)"}, "vibrations": "estimated", "notes_on_the_results": {"doubts": ["No barrier was found on the path to its product, so its rate is an upper limit.", "That nothing hinders its way from the gas is the learned potential's finding alone.", "Other bonds changed too, or an inhibitor was pushed up, and the energies include that."]}}, "log10_rate_of_the_fastest_reaction_per_site_per_second": {"r²SCAN+rVV10": [4.3, 4.3, 4.2], "rev-vdW-DF2": [4.3, 4.3, 4.2], "optB88-vdW": [4.3, 4.3, 4.2], "spread": [0.0, 0.0, 0.0]}, "other_reactions": [{"equation": "RuO₄ → RuO₃* + O*", "doubts": ["Some of these results are doubtful; see the notes after them."], "r²SCAN+rVV10": {"top_eV": -6.11, "reaction_energy_eV": -6.76}, "notes_on_the_results": {"doubts": ["Its saddle wasn't followed down to the reactants and the products.", "Other bonds changed too, or an inhibitor was pushed up, and the energies include that."]}}]}}, "comparison": {"about": "These are calculated steps on ideal slabs, and no forecast of whether or where a film grows, even where the methods agree. A rule that we built on such steps called 22 of 50 published cases of selective deposition rightly (44%), where always saying “no selectivity” gets 25. What follows comes from the same states as the rates above. The precursor's uptake is how often an empty site gains it for at least a second. Where the bound molecule stays that long, every collision is assumed to count, less any that a calculated saddle before that state turns back. Otherwise it's the collisions times the chance of its likeliest reaction that leaves its central atom there. It has a range where a product can fall back or carry that atom off, or where the whole molecule, if it ignored its neighbours, would fill most sites but leaves within a second, as the further step that uses that state up takes a second or no time. Where r²SCAN+rVV10 has a by-product leave within that second, its calculated exit is the further step, and gives no range. By our own criterion the inhibitor stays where a lone molecule takes the layer's form within 100 s at 100 Pa, and then can't return to the gas within a second. A form that loses an H to a metal, or an acidic one to a bare metallic nitride's N or a metal's adsorbed O (whose hop to the metal is assumed), stays instead unless it's over 0.2 eV uphill in free energy, with that H adsorbed or gone as H₂ at 0.1 Pa, and always where we lack the H's energy. The layer is then taken to be complete, unless heat removes one of its molecules, or takes one over the top of a scission on a metal (other than a β hydrogen's), within a second, which may only thin it, and the precursor then has no rate. Nor has it where a form that wouldn't last crosses such a top, or loses one of two fragments other than H, sooner than it returns to the gas. Otherwise, where no form stays the surface is taken to be clean, though a few molecules may still break there, and where only another form does, whose layer wasn't calculated, the precursor has no rate. A layer is full by our own cut-off on what a further molecule gains, and a missing molecule's site is as it was before the inhibitor came. Further bonds, cross-links and reactions of a molecule's leftover ligands are left out, and only a few sorts of loss were searched. A form that has given off a by-product is assumed not to return, though on a hydroxylated oxide it might, by taking a neighbouring OH's proton.", "the_inhibitor's_fate": {"TiN(100)": {"note": "These leave out its decomposition, which has no calculated rate.", "r²SCAN+rVV10": ["reacts too slowly to stay", "reacts too slowly to stay", "stays only if its by-product can't return"], "rev-vdW-DF2": ["reacts too slowly to stay", "reacts too slowly to stay", "doesn't stay"], "optB88-vdW": ["reacts too slowly to stay", "reacts too slowly to stay", "reacts too slowly to stay"]}, "SiO₂": {"r²SCAN+rVV10": ["doesn't stay", "doesn't stay", "doesn't stay"], "rev-vdW-DF2": ["doesn't stay", "doesn't stay", "doesn't stay"], "optB88-vdW": ["doesn't stay", "doesn't stay", "doesn't stay"], "HSE06-D3(BJ)": ["doesn't stay", "doesn't stay", "doesn't stay"], "ωB97M-V": ["doesn't stay", "doesn't stay", "doesn't stay"]}}, "log10_of_the_precursor's_uptake_on_TiN(100)_over_that_on_SiO₂": {"without the inhibitor": {"r²SCAN+rVV10": ["11.3 to 23.4", "10.0 to 22.0", "9.1 to 21.1"], "rev-vdW-DF2": ["12.2 to 24.7", "10.7 to 23.1", "9.6 to 21.9"], "optB88-vdW": ["10.1 to 22.2", "9.0 to 21.1", "8.2 to 20.3"], "spread": [2.5, 2.0, 1.6]}}, "at_250_C": {"the inhibitor": "By r²SCAN+rVV10, on TiN(100) the inhibitor reacts too slowly to stay, and on SiO₂ it doesn't stay. On TiN(100) the inhibitor would react in about 10^2.6 s, so a longer dose or a slightly lower barrier would leave some of it.", "without the inhibitor": "By r²SCAN+rVV10, on TiN(100) the precursor binds by 8.8 eV and stays, and is assumed to be taken up at every collision, which is an upper limit, as any barrier on its way in is left out. On TiN(100) its bound state already has a bond far longer than in the gas, and so is partly reacted. On SiO₂ the precursor is taken up by reacting (O–H* + RuO₄ → O–RuO₃(OH)*), at under 10^-10 s⁻¹, or at about 10^-6 s⁻¹ if that product, which can fall back, is used up at once. Its calculated uptake is at least tenfold faster on TiN(100) by all 3 methods."}}, "run_times": {"about": "Measured hours of all the calculations that this pair draws on, most of which other records share. A card is a GPU.", "programs": ["dft", "dft", "PET-MAD-S 1.6.0", "simple-dftd3 1.7"], "r²SCAN+rVV10": {"core_hours": 1170.52}, "rev-vdW-DF2": {"core_hours": 162.87}, "optB88-vdW": {"core_hours": 169.39}, "HSE06-D3(BJ)": {"core_hours": 0.17, "card_hours": 0.04}, "ωB97M-V": {"core_hours": 0.43, "card_hours": 0.07}, "searches, and other runs": {"core_hours": 334.62, "card_hours": 0.13}}}